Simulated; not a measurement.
{"formula": "Na2MgB4N4H20", "space_group": "I4_1/a", "property": "orbital make-up of the electronic states", "method": {"name": "r²SCAN, with Löwdin's projections of the states", "program": "our DFT code", "known_error": "In our tests on 61 crystals, our DFT code and VASP agreed within 0.05 eV on a centre and 1 point on a share nine times in ten, but another choice of orbitals often changes a share by 10 to 60% of itself, and typically moves a centre by 0.1 eV, or by 0.3 for an early metal's d and 0.7 for a metal's p."}, "notes": ["Our DFT code projects the states on free atoms' orbitals, made orthogonal by Löwdin's method, and our own script averages over energy, so counts and shares are approximate.", "A shell's centre is the mean energy of the middle 80% of its filled states, over all its element's atoms, and its marks are the means around their 10% and 90% points. Its count includes its share of the bonds, so a formally empty shell has one too.", "What a shell has below the lowest energy that is counted, as in the 2s bands of N, O and F, is left out, so its count can be short.", "Energies are from the valence-band top, and states are counted down to −12 eV. A shell may have gaps between its marks, so its centre is a mean and needn't be a level. Weight in a distant band can pull a mark far out, and the centre too.", "The shares of the highest filled and the lowest empty state are means over any states that are degenerate with them. Those within 0.3 eV can differ, since a flatter band nearby can outweigh that state.", "The remaining notes are on the crystal's structure and ground state.", "The gap in r²SCAN is typically 20 to 30% too narrow, by our tests."], "caution": "Some of these results are doubtful; see the notes after them.", "values": {"filled_shells": {"B 2p": {"electrons_per_atom": 2.5, "centre_eV": -1.95, "lower_mark_eV": -4.3, "upper_mark_eV": -0.4}, "N 2p": {"electrons_per_atom": 4.4, "centre_eV": -3.73, "lower_mark_eV": -6.6, "upper_mark_eV": -0.3}, "H 1s": {"electrons_per_atom": 0.8, "centre_eV": -3.22, "lower_mark_eV": -6.9, "upper_mark_eV": -0.3}}, "shares_within_0.3_eV_of_the_valence_band_top_percent": {"N 2p": 42, "H 1s": 34, "B 2p": 20, "the rest": 5}, "shares_within_0.3_eV_of_the_conduction_band_bottom_percent": {"B 2p": 26, "H 1s": 21, "N 2p": 2, "the rest": 51}, "shares_of_the_highest_filled_state_percent": {"N 2p": 39, "H 1s": 35, "B 2p": 21, "the rest": 5}, "shares_of_the_lowest_empty_state_percent": {"B 2p": 28, "H 1s": 18, "N 2p": 1, "the rest": 52}}, "structure": {"origin_choice": 2, "cell": {"a": 9.368, "c": 12.299}, "sites": [["Na", "8c", 0, 0, 0], ["Mg", "4b", 0, 0.25, 0.625], ["B", "16f", 0.0444, 0.0049, 0.2288], ["N", "16f", 0.1302, 0.3769, 0.7221], ["H", "16f", -0.0115, 0.4081, 0.2992], ["H", "16f", 0.0675, 0.0831, 0.4646], ["H", "16f", 0.0653, 0.0417, 0.8122], ["H", "16f", 0.1126, 0.0684, 0.158], ["H", "16f", 0.1612, 0.0302, 0.5667]], "relaxed_in": "r²SCAN", "starting_structure": "a measured one from the Crystallography Open Database"}, "ground_state": {"method": "r²SCAN", "program": "our DFT code", "energy_above_hull_meV_per_atom": 37, "magnetic_order": "none"}, "notes_on_the_results": {"notes": ["The rest of the states lies in shells that aren't named, such as most elements' outer s, or in no orbital, as between the atoms. At the conduction-band bottom it is so large that the named shells are a poor description. Most metals' empty p shells aren't projected on, so their neighbours' counts and shares take in part of that weight."]}, "run_times": {"this_property": ["Our DFT code, r²SCAN single point with density of states (62 atoms, 4×4×4 k-mesh, 9×9×9 k-mesh for the density of states): 56 s on 16 vCPUs (AMD EPYC)."]}}